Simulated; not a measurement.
{"formula": "La6AuIn5", "space_group": "Immm", "property": "Mössbauer parameters", "of": {"nucleus": "197Au"}, "method": {"name": "r²SCAN", "program": "dft", "known_error": "Those of linear gold(I) were 11 to 38% too small, and those of square-planar gold(III) up to 1.9 mm/s off, most of all where the measured one is near zero. These runs use the DFT code's usual PAW data, as the ground state did."}, "notes": ["The hyperfine field rests on the calculated magnetic order, leaves out its orbital and dipolar parts, which can be as large, and isn't given as a value. It has hardly been tested at this nucleus, and may be several times off.", "Spin–orbit coupling is left out, which can move the gradients at and beside Au and In. In our tests it moved some heavy elements' by next to nothing, and Bi's in Bi₂Se₃ by over half.", "The gradients are those of the magnetic state, whose order, uneven filling of the orbitals or slight distortion can give a site a gradient or an asymmetry that the structure's symmetry forbids.", "The line was fitted to shifts from −1.47 to +2.45 mm/s, so one outside that range may be further off."], "caution": "The crystal's structure or ground state is in some doubt; see the notes after the results.", "values": {"sites": {"Au": {"isomer_shift_mm_per_s": null, "quadrupole_splitting_mm_per_s": 0.27, "Vzz_1e21_V_per_m2": 2.52, "asymmetry": 0.27, "Vzz_axis": "along b", "contact_hyperfine_field_T": null}}}, "structure": {"cell": {"a": 5.507, "b": 8.008, "c": 16.561}, "sites": [["La", "4g", 0, 0.2374, 0], ["La", "8l", 0, 0.2571, 0.339], ["Au", "2b", 0, 0.5, 0.5], ["In", "2c", 0.5, 0.5, 0], ["In", "4i", 0, 0, 0.1743], ["In", "4j", 0.5, 0, 0.3345]], "relaxed_in": "r²SCAN", "starting_structure": "a calculated one from the Alexandria database"}, "ground_state": {"method": "r²SCAN", "program": "dft", "energy_above_hull_meV_per_atom": 52, "magnetic_order": "ferromagnetic", "kind_of_order_is_decided_in_this_method": false}, "notes_on_the_results": {"notes": ["The parameters are for atoms at rest. Velocities are for the γ ray of 77.3 keV. The splitting has the sign of eQVzz, for the ground level's tabulated quadrupole moment Q of +547 mb (Stone, IAEA, INDC(NDS)-0833, 2021).", "At Au the isomer shift comes out as +6.02 mm/s.", "At Au, a coarser mesh of k-points changes the quadrupole splitting by 0.03 mm/s.", "At Au the calculation gives a contact hyperfine field of −26.0 T, counted as positive along the crystal's net spin moment.", "By Löwdin's projections in the DFT code, Au's d orbitals hold 9.63 electrons, and dxy + dx²−y² − (dxz + dyz)/2 − dz² is −0.01, with z along the axis of Vzz. These counts move charge from anions to cations, so they compare only between sites with like neighbours, and to about 0.03 electron. A positive imbalance makes Vzz more positive, but uneven p orbitals, which aren't counted, often outweigh it.", "The isomer shift is against a source in Pt, from the density at the nucleus by a straight line that is fitted to the measured shifts of 12 sites. It misses those by nearly a fifth of their range, so the shift isn't given as a value.", "The remaining notes are on the crystal's structure and ground state.", "The magnetic order is undecided, since the lowest states are too close to rank with confidence. DFT often gives a metal weak moments that the real one lacks, so this one's may not be real."]}, "run_times": {"this_property": ["r²SCAN single point with electric field gradients (12 atoms, 540 k-points, spin-polarised): 3.1 min on 16 vCPUs (Intel Xeon).", "r²SCAN single point with electric field gradients on a coarser k-mesh as a check (12 atoms, 243 k-points, spin-polarised): 5.9 min on 4 vCPUs (Intel Xeon).", "r²SCAN single point (12 atoms, 243 k-points, spin-polarised): 62 s on 16 vCPUs (AMD EPYC).", "Together these used 89 vCPU-minutes."]}}